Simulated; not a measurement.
{"formula": "NaLaSn2Se4", "space_group": "P2/m", "property": "orbital make-up of the electronic states", "method": {"name": "r²SCAN+rVV10, with Löwdin's projections of the states", "program": "our DFT code", "known_error": "In our tests on 61 crystals, our DFT code and VASP agreed within 0.05 eV on a centre and 1 point on a share nine times in ten, but another choice of orbitals often changes a share by 10 to 60% of itself, and typically moves a centre by 0.1 eV, or by 0.3 for an early metal's d and 0.7 for a metal's p."}, "notes": ["Our DFT code projects the states on free atoms' orbitals, made orthogonal by Löwdin's method, and our own script averages over energy, so counts and shares are approximate.", "A shell's centre is the mean energy of the middle 80% of its filled states, over all its element's atoms, and its marks are the means around their 10% and 90% points. Its count includes its share of the bonds, so a formally empty shell has one too.", "Energies are from the valence-band top, and states are counted down to −12 eV, or −17 for La 5d, Sn 5s, Sn 5p and Se 4p. A shell may have gaps between its marks, so its centre is a mean and needn't be a level. Weight in a distant band can pull a mark far out, and the centre too.", "The shares of the highest filled and the lowest empty state are means over any states that are degenerate with them. Those within 0.3 eV can differ, since a flatter band nearby can outweigh that state.", "The rest of the states lies in shells that aren't named, such as most elements' outer s, or in no orbital, as between the atoms. Most metals' empty p shells aren't projected on, so their neighbours' counts and shares take in part of that weight.", "The d shell of La is wide enough to take in part of the neighbours' states, so its weight in the filled states can be too high.", "The f shell of La is empty in the free atom, so its count is mixed in from other states, and its weight in the filled states depends much on the projection.", "r²SCAN puts the empty f levels of La too low, so their share of the lowest empty states can be too high.", "These states are calculated without spin–orbit coupling, which would split Se 4p and Sn 5p.", "The remaining notes are on the crystal's structure and ground state.", "The gap in r²SCAN+rVV10 is typically 20 to 30% too narrow, by our tests."], "structure": {"cell": {"a": 7.253, "b": 4.283, "c": 7.509, "beta": 108.73}, "sites": [["Na", "1a", 0, 0, 0], ["La", "1e", 0.5, 0.5, 0], ["Sn", "1f", 0, 0.5, 0.5], ["Sn", "1g", 0.5, 0, 0.5], ["Se", "2m", 0.2521, 0, 0.7529], ["Se", "2n", 0.255, 0.5, 0.2504]], "relaxed_in": "r²SCAN+rVV10", "starting_structure": "a calculated one from the Alexandria database"}, "values": {"filled_shells": {"La 5d": {"electrons_per_atom": 1.8, "centre_eV": null, "lower_mark_eV": null, "upper_mark_eV": -0.9}, "La 4f": {"electrons_per_atom": 0.2, "centre_eV": -1.96, "lower_mark_eV": -3.5, "upper_mark_eV": -0.6}, "Sn 5s": {"electrons_per_atom": 1.9, "centre_eV": -5.69, "lower_mark_eV": -8.1, "upper_mark_eV": -0.7}, "Sn 5p": {"electrons_per_atom": 1.6, "centre_eV": null, "lower_mark_eV": null, "upper_mark_eV": -2.3}, "Se 4p": {"electrons_per_atom": 4.7, "centre_eV": -2.68, "lower_mark_eV": -4.9, "upper_mark_eV": -1.1}}, "shares_within_0.3_eV_of_the_valence_band_top_percent": {"Se 4p": 62, "Sn 5s": 26, "La 5d": 6, "Sn 5p": 2, "La 4f": 2, "the rest": 3}, "shares_within_0.3_eV_of_the_conduction_band_bottom_percent": {"La 5d": 58, "Sn 5p": 13, "Se 4p": 10, "La 4f": 7, "the rest": 13}, "shares_of_the_highest_filled_state_percent": {"Se 4p": 64, "Sn 5s": 27, "La 4f": 5, "the rest": 4}, "shares_of_the_lowest_empty_state_percent": {"Sn 5p": 37, "La 5d": 30, "Se 4p": 7, "the rest": 26}}, "ground_state": {"method": "r²SCAN+rVV10", "program": "our DFT code", "energy_above_hull_meV_per_atom": 74, "magnetic_order": "none"}, "notes_on_the_results": {"notes": ["Part of La 5d lies far down, among the s bands, which pull its lower mark down to −11.8 eV, and can pull its centre too, which comes out at −3.67 eV, so neither is given as a value.", "Part of Sn 5p lies far down, among the s bands, which pull its lower mark down to −11.8 eV, and can pull its centre too, which comes out at −4.24 eV, so neither is given as a value."]}, "run_times": {"this_property": ["Our DFT code, r²SCAN+rVV10 single point with density of states (8 atoms, 96 k-points, 832-point k-mesh for the density of states): 22 s on 16 vCPUs (Intel Xeon)."]}}